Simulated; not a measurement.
{"formula": "C22H24N4O10", "space_group": "P-1", "property": "spin–orbit splittings at the band edges", "method": {"name": "r²SCAN with spin–orbit coupling", "program": "dft", "known_error": "In our tests on 11 semiconductors with no atom heavier than tellurium, r²SCAN's split-off energies were typically 5% under the measured ones (in Carrier and Wei, arXiv:cond-mat/0403409), while its gaps are usually too narrow, and its spin splittings have had only one test against measurement (Sakano et al., arXiv:1205.3005)."}, "notes": ["The bands, and so the gap, were made self-consistent with spin–orbit coupling, with no atom moved.", "The crystal has an inversion, which with time reversal keeps every level twofold, so no band's spins are split.", "Coordinates of k are in the reciprocal axes of the conventional cell.", "The remaining notes are on the crystal's structure and ground state.", "In a crystal of molecules, the gap in r²SCAN+rVV10 was typically 35 to 45% narrower than by G₀W₀ in our tests."], "structure": {"cell": {"a": 6.343, "b": 6.691, "c": 13.112, "alpha": 83.9, "beta": 87.13, "gamma": 81.35}, "sites": [["C", "2i", -0.0125, 0.1522, 0.1672], ["C", "2i", 0.0359, 0.2585, 0.9864], ["C", "2i", 0.2454, 0.8662, 0.4601], ["C", "2i", 0.3236, 0.7136, 0.9397], ["C", "2i", 0.3357, 0.2829, 0.7442], ["C", "2i", 0.3118, 0.3533, 0.3621], ["C", "2i", 0.3298, 0.3096, 0.5538], ["C", "2i", 0.3426, 0.8338, 0.3644], ["C", "2i", 0.3583, 0.804, 0.5496], ["C", "2i", 0.4296, 0.2833, 0.4579], ["C", "2i", 0.4439, 0.2524, 0.6428], ["H", "2i", 0.0472, 1.0033, 0.8147], ["H", "2i", 0.044, 0.6772, 0.0846], ["H", "2i", 0.0918, 0.7548, 0.7747], ["H", "2i", 0.0294, 0.4845, 0.3205], ["H", "2i", 0.1589, 0.1536, 0.1665], ["H", "2i", 0.1645, 0.3768, 0.5584], ["H", "2i", 0.2513, 0.8787, 0.2961], ["H", "2i", 0.2811, 0.8247, 0.6239], ["H", "2i", 0.3557, 0.2179, 0.8903], ["H", "2i", 0.3612, 0.6537, 0.0181], ["H", "2i", 0.3849, 0.6011, 0.8871], ["H", "2i", 0.4, 0.8484, 0.9192], ["O", "2i", 0.1061, 0.4155, 0.3818], ["O", "2i", 0.1516, 0.3717, 0.7542], ["O", "2i", 0.2339, 0.2127, 0.988], ["O", "2i", 0.395, 0.355, 0.2765], ["O", "2i", 0.449, 0.2031, 0.8228], ["N", "2i", 0.0332, 0.9653, 0.4586], ["N", "2i", 0.0938, 0.7642, 0.9322]], "relaxed_in": "r²SCAN+rVV10", "starting_structure": "a measured one from the Crystallography Open Database"}, "values": {"r²SCAN_gap_without_the_coupling_eV": 2.04, "r²SCAN_gap_with_the_coupling_eV": 2.04, "valence_top_at": "near k = (0.19, −0.19, 0.35)", "conduction_bottom_at": "zone-boundary point k = (0.5, 0, 0.5)", "valence_spin_splitting_meV": 0, "valence_spin_splitting_coefficient_α_eV_Å": 0, "conduction_spin_splitting_meV": 0, "conduction_spin_splitting_coefficient_α_eV_Å": 0}, "ground_state": {"method": "r²SCAN+rVV10", "program": "dft", "energy_above_hull_meV_per_atom": 209, "magnetic_order": "none"}, "notes_on_the_results": {"notes": ["Without the coupling, neither edge is a threefold level that lies clear of the other bands, so no split-off energy is given.", "The remaining notes are on the crystal's structure and ground state.", "Its volume ends 10% smaller and its cell's b ends 7% shorter than in the measured structure from which it began. The calculation leaves out thermal and zero-point expansion."]}, "run_times": {"this_property": ["r²SCAN single point, 2 runs (60 atoms): 16 s (18 k-points) and 34 s (96 k-points) on 16 vCPUs (Intel Xeon).", "r²SCAN single point with band energies, 3 runs (60 atoms, 18 k-points): from 19 s (bands at 30 k-points) to 37 s (bands at 83 k-points) on 16 vCPUs (Intel Xeon), summing to 86 s.", "r²SCAN+SOC single point with band energies (60 atoms, 18 k-points, with a search for the band edges over many further k-points): 28 s on 16 vCPUs (Intel Xeon).", "Together these used 44 vCPU-minutes."]}}